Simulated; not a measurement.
{"formula": "CrRhTe4", "space_group": "P2/m", "property": "orbital make-up of the electronic states", "method": {"name": "r²SCAN+rVV10, with Löwdin's projections of the states", "program": "our DFT code", "known_error": "In our tests on 61 crystals, our DFT code and VASP agreed within 0.05 eV on a centre and 1 point on a share nine times in ten, but another choice of orbitals often changes a share by 10 to 60% of itself, and typically moves a centre by 0.1 eV, or by 0.3 for an early metal's d and 0.7 for a metal's p."}, "notes": ["Our DFT code projects the states on free atoms' orbitals, made orthogonal by Löwdin's method, and our own script averages over energy, so counts and shares are approximate.", "A shell's centre is the mean energy of the middle 80% of its filled states, over all its element's atoms, and its marks are the means around their 10% and 90% points. Its count includes its share of the bonds, so a formally empty shell has one too.", "Energies are from the Fermi level, and states are counted down to −12 eV, or −17 for Cr 3d, Te 5s and Te 5p. A shell may have gaps between its marks, so its centre is a mean and needn't be a level. Weight in a distant band can pull a mark far out, and the centre too.", "Densities of states are of both spins, and are converged to about 5%, except beside narrow peaks and in dips. Those at the Fermi level are averaged over about 0.1 eV, so beside a steep edge they take in its tail.", "The rest of the states lies in shells that aren't named, such as most elements' outer s, or in no orbital, as between the atoms. Most metals' empty p shells aren't projected on, so their neighbours' counts and shares take in part of that weight.", "These states are calculated without spin–orbit coupling, which would split Te 5p.", "The remaining notes are on the crystal's structure and ground state.", "r²SCAN+rVV10 can give a metal moments that are too large, or that the real one lacks, and can choose the wrong order."], "structure": {"cell": {"a": 5.744, "b": 3.911, "c": 6.68, "beta": 90.39}, "sites": [["Cr", "1a", 0, 0, 0], ["Rh", "1f", 0, 0.5, 0.5], ["Te", "2m", 0.2512, 0, 0.6597], ["Te", "2n", 0.259, 0.5, 0.1706]], "relaxed_in": "r²SCAN+rVV10", "starting_structure": "a calculated one from the Alexandria database"}, "values": {"filled_shells": {"Cr 3d": {"electrons_per_atom": 4.9, "centre_eV": -1.95, "lower_mark_eV": -4.2, "upper_mark_eV": -0.8}, "Rh 4d": {"electrons_per_atom": 8.3, "centre_eV": -2.66, "lower_mark_eV": -4.7, "upper_mark_eV": -1.0}, "Te 5s": {"electrons_per_atom": 1.8, "centre_eV": -11.26, "lower_mark_eV": -12.3, "upper_mark_eV": -7.7}, "Te 5p": {"electrons_per_atom": 4.2, "centre_eV": -2.93, "lower_mark_eV": -5.1, "upper_mark_eV": -0.7}}, "states_at_the_fermi_level_per_eV_per_atom": 0.49, "mean_states_per_eV_per_atom_in_ranges_from_the_fermi_level": {"−1.5 to 0 eV": 0.89, "−0.3 to 0 eV": 0.5, "0 to 0.3 eV": 0.47, "0 to 1.5 eV": 0.32}, "shares_at_the_fermi_level_percent": {"Te 5p": 70, "Rh 4d": 16, "Cr 3d": 9, "Te 5s": 2, "the rest": 3}, "states_at_the_fermi_level_per_eV_per_atom_of_its_element": {"Cr 3d": 0.28, "Rh 4d": 0.47, "Te 5s": 0.013, "Te 5p": 0.52}}, "ground_state": {"method": "r²SCAN+rVV10", "program": "our DFT code", "energy_above_hull_meV_per_atom": 58, "magnetic_order": "antiferromagnetic"}, "notes_on_the_results": {"notes": ["Within 1.5 eV of the Fermi level the density of states, per eV and atom and averaged over about 0.1 eV, is highest (1.59) at the lower end of that range. Within 1.5 eV of the Fermi level it is lowest (0.10) at +0.95 eV."]}, "run_times": {"this_property": ["Our DFT code, r²SCAN+rVV10 single point with density of states (12 atoms, 162 k-points, 1,020-point k-mesh for the density of states, spin-polarised): 2.4 min on 16 vCPUs (AMD EPYC)."]}}